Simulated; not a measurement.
{"formula": "C12H13NO2", "space_group": "P2_1", "property": "band gap under pressure", "method": {"name": "r²SCAN+rVV10, from cells of slightly less and more volume with the shape and atoms relaxed, at 0 K", "program": "dft", "known_error": "In our tests of r²SCAN on nine mostly stiff crystals without moments, the gap's dE/d ln V was on average 1.0 eV from the measured one and its dE/dP 7 meV per GPa, though a soft crystal's error per GPa can be many times that."}, "notes": ["Its molecules, chains or layers are only weakly bound to one another, so the modulus, and any slope per GPa, is rough.", "The remaining notes are on the crystal's structure and ground state.", "In a crystal of molecules, the gap in r²SCAN+rVV10 was typically 35 to 45% narrower than by G₀W₀ in our tests."], "values": {"gap_slope_with_pressure_meV_per_GPa": -214, "gap_slope_with_log_volume_eV": 2.08, "least_direct_gap_slope_with_log_volume_eV": 2.06, "hydrostatic_bulk_modulus_GPa": 9.7}, "structure": {"cell": {"a": 7.956, "b": 5.683, "c": 11.047, "beta": 89.99}, "sites": [["C", "2a", 0.0477, 0, 0.3209], ["C", "2a", 0.0569, 0.3105, 0.8724], ["C", "2a", 0.0679, 0.4903, 0.7872], ["C", "2a", 0.1487, 0.2308, 0.3299], ["C", "2a", 0.1645, 0.3063, 0.9717], ["C", "2a", 0.1892, 0.6655, 0.8021], ["C", "2a", 0.2841, 0.4822, 0.9867], ["C", "2a", 0.2871, 0.7735, 0.4112], ["C", "2a", 0.2964, 0.6616, 0.9012], ["C", "2a", 0.3305, 0.9511, 0.2511], ["C", "2a", 0.4292, 0.1582, 0.6861], ["C", "2a", 0.4498, 0.8521, 0.35], ["H", "2a", 0.022, 0.469, 0.5954], ["H", "2a", 0.0365, 0.6734, 0.1381], ["H", "2a", 0.0828, 0.3857, 0.2967], ["H", "2a", 0.1534, 0.1667, 0.038], ["H", "2a", 0.1883, 0.2609, 0.4238], ["H", "2a", 0.2008, 0.804, 0.7351], ["H", "2a", 0.3368, 0.2245, 0.7505], ["H", "2a", 0.3545, 0.8987, 0.1575], ["H", "2a", 0.3647, 0.4803, 0.0658], ["H", "2a", 0.362, 0.0913, 0.6071], ["H", "2a", 0.3893, 0.7996, 0.9119], ["H", "2a", 0.4865, 0.4929, 0.6002], ["H", "2a", 0.4962, 0.0098, 0.7265], ["O", "2a", 0.2469, 0.6927, 0.5083], ["O", "2a", 0.2928, 0.1947, 0.2534], ["N", "2a", 0.1876, 0.8345, 0.3118]], "relaxed_in": "r²SCAN+rVV10", "starting_structure": "a measured one from the Crystallography Open Database"}, "ground_state": {"method": "r²SCAN+rVV10", "program": "dft", "energy_above_hull_meV_per_atom": 213, "band_gap_eV": 4.41, "magnetic_order": "none"}, "notes_on_the_results": {"notes": ["With 2% less and more volume (steps of 0.02 in ln V), and the shape and atoms relaxed, the pressure changes by +0.21 and −0.18 GPa, which is a bulk modulus of 9.7 GPa. Each 1% of volume changes a by 0.11%, b by 0.50% and c by 0.39%, and the angles too.", "The r²SCAN+rVV10 gap changes by −42 meV when squeezed and by +41 meV when stretched, so dE/d ln V is 2.08 eV and dE/dP is −214.2 meV per GPa.", "The gap stays direct, so the least direct gap has nearly the same slope."]}, "run_times": {"this_property": ["r²SCAN+rVV10 relaxation in a fixed cell, 9 runs (56 atoms, 90 k-points): from 15 s (1 step) to 3.9 min (11 steps) on 16 vCPUs, summing to 11 min.", "r²SCAN+rVV10 single point with band energies, 3 runs (56 atoms): from 12 s (16 k-points, bands at 34 k-points) to 15 s (24 k-points, bands at 34 k-points) on 16 vCPUs (AMD EPYC), summing to 40 s.", "Together these used 3.1 vCPU-hours."]}}